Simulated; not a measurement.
{"formula": "InSnSe", "space_group": "P-3m1", "property": "Mössbauer parameters", "of": {"nucleus": "119Sn"}, "method": {"name": "r²SCAN+rVV10", "program": "dft", "known_error": "In our tests its isomer shifts missed 27 measured ones by 0.12 mm/s on average, and its splittings were typically a quarter off, and too large for tin(II)."}, "notes": ["The parameters are for atoms at rest. Velocities are for the γ ray of 23.87 keV. The splitting has the sign of eQVzz, for the excited level's tabulated quadrupole moment Q of −132 mb (Stone, IAEA, INDC(NDS)-0833, 2021).", "The isomer shift is against CaSnO₃ or SnO₂, from the density at the nucleus by a straight line that is fitted to the measured shifts of 27 sites. How well it ranks similar crystals hasn't been tested.", "Spin–orbit coupling is left out, which can move the gradients at and beside In and Sn. In our tests it moved some heavy elements' by next to nothing, and Bi's in Bi₂Se₃ by over half."], "structure": {"cell": {"a": 4.276, "c": 11.943}, "sites": [["In", "2d", "1/3", "2/3", 0.2177], ["Sn", "2d", "1/3", "2/3", 0.4517], ["Se", "2d", "1/3", "2/3", 0.8747]], "relaxed_in": "r²SCAN+rVV10", "starting_structure": "a calculated one from the Alexandria database"}, "values": {"sites": {"Sn": {"isomer_shift_mm_per_s": 1.88, "quadrupole_splitting_mm_per_s": -0.31, "Vzz_1e21_V_per_m2": 3.75, "asymmetry": 0, "Vzz_axis": "along c (towards a neighbouring In)"}}}, "ground_state": {"method": "r²SCAN+rVV10", "program": "dft", "energy_above_hull_meV_per_atom": 86, "magnetic_order": "none"}, "notes_on_the_results": {"notes": ["At Sn, a coarser mesh of k-points changes the quadrupole splitting by 0.03 mm/s.", "By Löwdin's projections, Sn's valence shell holds 1.29 s and 2.73 p electrons, of which the p orbital along the axis of Vzz holds 0.94 electrons, and the two across it 0.90 each on average. These counts move charge from anions to cations, so they compare only between sites with like neighbours, and to about 0.03 electron. In our tests an imbalance of under 0.2 electron followed the gradient poorly. In a few test crystals an s electron was worth about +3.6 mm/s of shift, and a p electron −0.4."]}, "run_times": {"this_property": ["r²SCAN+rVV10 single point with electric field gradients, 2 runs (6 atoms): 9 s (1,125 k-points) and 12 s (2,541 k-points) on 16 vCPUs (AMD EPYC).", "r²SCAN+rVV10 single point (6 atoms, 576 k-points): 36 s on 4 vCPUs (AMD EPYC).", "Together these used 8.0 vCPU-minutes."]}}